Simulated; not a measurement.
{"formula": "KSi2P3", "space_group": "C2/c", "property": "point defect", "of": {"defect": "Cr on Si's site", "site": ["Si", "8f", 0.2191, 0.4376, 0.6265]}, "method": {"name": "DD-RSH-CAM supercell at one k-point, with the atoms held where r²SCAN left them after a search in PBEsol, and corrected for its size", "program": "Our DFT code for the hybrid's energies, with VASP 6.6.1 for the search and the defect's orbitals, our DFT code for the band gap and the permittivities, and pydefect 0.10.1 for the correction", "known_error": "Only four levels of V to Ni in semiconductors were checked, which were 0.5 eV from measured ones on average and up to 1.2. Those checks against measurement, and any on this hybrid's levels in the notes, took its energies from VASP, and weren't repeated with our DFT code's, which are used here."}, "notes": ["Only the nearest neighbours are listed, so longer bonds may be left out.", "The remaining notes are on the crystal's structure and ground state.", "The gap in r²SCAN is typically 20 to 30% too narrow, by our tests."], "caution": "Some of these results are doubtful; see the notes after them.", "values": {"host_band_gap_eV": 1.9, "stable_charges": [1, 0, -1], "further_charges_may_be_stable": true, "transition_levels": [{"charges": "+1/0", "above_valence_band_eV": 0.35, "below_conduction_band_eV": 1.55}, {"charges": "0/-1", "above_valence_band_eV": 1.03, "below_conduction_band_eV": 0.87}]}, "structure": {"cell": {"a": 10.17, "b": 10.169, "c": 21.15, "beta": 96.91}, "sites": [["K", "8f", 0.0791, 0.1877, 0.0678], ["K", "8f", 0.1703, 0.4371, 0.432], ["Si", "4e", 0, 0.0605, 0.25], ["Si", "4e", 0, 0.5643, 0.25], ["Si", "8f", 0.0311, 0.1876, 0.874], ["Si", "8f", 0.2191, 0.4376, 0.6265], ["Si", "8f", 0.2481, 0.1876, 0.75], ["P", "8f", 0.0786, 0.3129, 0.5637], ["P", "8f", 0.1019, 0.4306, 0.185], ["P", "8f", 0.1155, 0.0554, 0.6838], ["P", "8f", 0.1345, 0.1942, 0.3151], ["P", "8f", 0.1487, 0.3197, 0.8162], ["P", "8f", 0.1719, 0.0624, 0.9364]], "relaxed_in": "r²SCAN", "starting_structure": "a measured one from the Crystallography Open Database"}, "ground_state": {"method": "r²SCAN", "program": "our DFT code", "energy_above_hull_meV_per_atom": 0, "magnetic_order": "none"}, "notes_on_the_results": {"notes": ["Charges from +2 to −2 were calculated, in a supercell of 96 atoms whose images lie 10.2 Å apart. There, at one mean-value k-point, away from Γ, VASP relaxed 28 defect structures with PBEsol, and then, with r²SCAN, the best at each charge that the defect held. A relaxation stops, often at its first step in the second functional, once it is predicted to gain under 4 meV more in the first or 8 meV in the second, and that gain is counted. One that runs out of steps may have up to 50 meV left. The size correction (after Kumagai and Oba) uses a static permittivity of 8.9 to 11.3 by axis. Of three sites it is on the one that is lowest at a charge of +2, by 0.73 and 0.73 eV in PBEsol. Its other charges were started only there, and on another site its levels may differ. Of the five sites that Si has, only three were calculated.", "VASP then ran DD-RSH-CAM on six of the defect's structures and on the perfect cell, with the atoms held. Those are the states that were stable in r²SCAN or might become so, with any other spin that lay lowest in PBEsol but that neither of the two could hold, and the hybrid hasn't tested any other charge. The valence-band top is the perfect cell's highest level, moved by r²SCAN's step from its k-point to the true top, and the gap of 1.9 eV is DD-RSH-CAM's by our DFT code. DD-RSH-CAM's share of exact exchange falls from 100% at short range to 14% at long range, which is the inverse of the crystal's electronic permittivity, and is half way between at 0.4 Å. Our DFT code then ran each of VASP's DD-RSH-CAM supercells again, with its own PAW files, starting from VASP's spins, and sought no other spin. The hybrid's energies and forces, the potentials for its size corrections and the perfect cell's levels are all our DFT code's. VASP's runs give only the shapes and heights of the defect's orbitals, which decide whether a state counts, and the atoms' shares of the spin.", "As the Fermi level rises through the gap, the defect's charge goes from +1 to 0, then −1. (+1/0) lies 0.35 eV above the valence-band top and 1.55 eV below the conduction-band bottom. (0/−1) lies 1.03 eV above the valence-band top and 0.87 eV below the conduction-band bottom.", "Counting from the valence-band top, the study from r²SCAN's energies, in HSE06's gap of 1.7 eV, has (+1/0) at 0.65 eV; (0/−1) at 1.50 eV. That puts (+1/0) 1.03 eV and (0/−1) 0.19 eV below HSE06's conduction-band bottom.", "At a charge of +1, with one unpaired electron and 71% of the atoms' spin on one Cr, it has 4 P at 2.19 to 2.28 Å, where Si had 4 P at 2.23 to 2.26 Å. At a charge of 0, with two unpaired electrons and 80% of the atoms' spin on one Cr, it has 4 P at 2.25 to 2.29 Å, where Si had 4 P at 2.23 to 2.26 Å. At a charge of −1, with three unpaired electrons and 88% of the atoms' spin on one Cr, it has 4 P at 2.30 Å, where Si had 4 P at 2.23 to 2.26 Å.", "At a charge of +1, DD-RSH-CAM leaves a force of 1.1 eV/Å, net of any in the perfect cell, on an atom, so that state might gain up to some tenths of an eV by relaxing.", "Where Cr has a partly filled d or f shell, its levels are less sure, since its structures and spins come from semilocal functionals, and a hybrid too can misplace such a shell. At a charge of −2 a state with four unpaired electrons lay lowest in PBEsol, but had some of its charge in a band. So the one that was kept, with no unpaired electrons, may be an excited state, and that charge more stable than it seems.", "These further numbers aren't settled. Another state at a charge of +2 isn't counted, since some of the charge is in a band. A state at a charge of −2 isn't counted, since a carrier is held only weakly or loosely, and a distortion that wasn't calculated might trap it. If they are counted, then by DD-RSH-CAM's own states, at +2, +1, 0, −1 and −2, (+2/+1) lies 0.16 eV above the valence-band top, and the uncounted state at a charge of −2 misses being stable by 0.07 eV. The energy of so spread an electron depends on the cell. At its one k-point, the perfect crystal's lowest empty level lies 0.38 eV above the conduction-band bottom, and the electron gains up to 0.20 eV by exchange with itself. The energy of so spread a hole depends on the cell. At its one k-point, the perfect crystal's highest filled level lies 0.01 eV below the valence-band top, and the hole gains up to 0.20 eV by exchange with itself."]}, "run_times": {"this_property": ["Our DFT code, r²SCAN DFPT permittivity and Born charges with their ground state (48 atoms, 24 k-points, further k-points of its own for the field's response): 2.4 min on 16 vCPUs (AMD EPYC).", "Our DFT code, RPA@r²SCAN dielectric matrix at one q-point with its ground state (48 atoms, 2 k-points, 4,529 empty bands, 100 eV screening cutoff): 10 min on 16 vCPUs (AMD EPYC).", "Our DFT code, DD-RSH-CAM single point (48 atoms, 9 k-points): 2.7 min on 32 vCPUs (AMD EPYC).", "Our DFT code, DD-RSH-CAM's screened stand-in single point with band energies (48 atoms, 9 k-points, bands at 1 k-point): 3.4 min on 32 vCPUs (Intel Xeon).", "Our DFT code, r²SCAN single point (48 atoms, 15 k-points): 9 s on 16 vCPUs (AMD EPYC).", "Our DFT code, HSE06 single point with band energies (48 atoms, 9 k-points, bands at 1 k-point): 3.2 min on 32 vCPUs (Intel Xeon).", "Our DFT code, r²SCAN single point with band energies (48 atoms, 18 k-points, bands at 4 k-points): 28 s on 4 vCPUs (Intel Xeon 6975P-C).", "Our DFT code, r²SCAN DFPT Γ-point phonons, permittivity and Born charges with their ground state (48 atoms, 24 k-points, further k-points of its own for the field's response): 5.1 min on 16 vCPUs (AMD EPYC).", "pydefect, finite-size charge corrections, 37 runs: 2 to 4 s each on 4 vCPUs, summing to 88 s.", "Our DFT code, DD-RSH-CAM single point of a supercell, 7 runs (96 atoms, 1 k-point): from 7.2 min to 32 min (both of those: spin-polarised) on 4 vCPUs (Intel Xeon), summing to 2.2 h.", "Its runs, timed or not, include those on the perfect crystal, and the semilocal search for the defect's structures."]}}